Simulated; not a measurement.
{"formula": "Ra2YMoO6", "space_group": "Immm", "property": "magnetic ordering temperature, exchange couplings and magnons", "method": {"name": "r²SCAN+U (U = 2.7 eV on Mo) fit to collinear orders' energies, with a classical Monte Carlo", "program": "The DFT code and UppASD 6.0.2", "known_error": "On oxides and fluorides with a U it was mostly too low, and came within a quarter of the measured ordering temperature for 7 of 9 in our first test but only 1 of 11 in a second, where it gave 0.1 to 2 times the measured one, and it was far too high for a ferromagnetic iodide."}, "notes": ["The couplings are from the energies of collinear orders, with the relaxed crystal held. 14 runs were made, in cells of up to 40 atoms. The k-meshes have 32 to 64 points.", "The magnons are from linear spin-wave theory without anisotropy.", "The Curie–Weiss temperature is much rougher than an ordering temperature, and can have the wrong sign where couplings compete.", "A coupling's neighbours are the number of such pairs that an atom of its first site has, on average.", "With the same couplings, quantum spins S would have mean-field and Curie–Weiss temperatures (S + 1)/S times as large as these classical ones.", "With a U the couplings and magnons may still be too strong. Classical spins order too low, which can hide that in the temperature.", "The values leave out spin–orbit coupling.", "The remaining notes are on the crystal's structure and ground state.", "Nearly all the compounds of Ra from which the hull is built are copies of like elements' compounds, so a missing competing phase is likelier than usual.", "The gap in r²SCAN+U may be too narrow, but a U on Mo or W can also open a gap in a crystal that is really a metal.", "r²SCAN+U can choose the wrong magnetic order, or give one to a crystal that really has none.", "A U can give moments to a compound with one d electron that really has none, as it does the metal SrVO₃, and VO₂, whose ions really pair.", "With a U, an order of the d orbitals can distort a crystal far more than it really does."], "caution": "Some of these results are doubtful; see the notes after them.", "structure": {"cell": {"a": 5.958, "b": 6.021, "c": 8.546}, "sites": [["Ra", "4i", 0, 0, 0.2508], ["Y", "2b", 0, 0.5, 0.5], ["Mo", "2d", 0.5, 0, 0.5], ["O", "4j", 0.5, 0, 0.2631], ["O", "8n", 0.2306, 0.2648, 0]], "relaxed_in": "r²SCAN+U (U = 2.7 eV on Mo)", "starting_structure": "a guess, made by putting other elements into another crystal's structure, with its cell estimated from like compounds, by learned potentials and a fit to DFT's volumes"}, "values": {"neel_temperature_K": 6.9, "mean_field_temperature_K": 10, "curie_weiss_temperature_K": -16, "model_keeps_the_order": true, "magnon_bandwidth_meV": 6.7, "fastest_magnon_speed_km_per_s": 5.6, "slowest_magnon_speed_km_per_s": 1.1, "mean_spins_with_what_they_induce_μB": {"Mo": 1.0}, "chief_couplings": [{"pair": "Mo–Mo", "distance_Å": 5.96, "neighbours": 2, "spins": "opposed", "J_meV": -0.73}, {"pair": "Mo–Mo", "distance_Å": 6.02, "neighbours": 2, "spins": "parallel", "J_meV": -0.19}, {"pair": "Mo–Mo", "distance_Å": 6.02, "neighbours": 4, "spins": "opposed", "J_meV": -0.17}, {"pair": "Mo–Mo", "distance_Å": 6.02, "neighbours": 4, "spins": "parallel", "J_meV": -0.09}, {"pair": "Mo–Mo", "distance_Å": 8.47, "neighbours": 4, "spins": "opposed", "J_meV": -0.3}]}, "ground_state": {"method": "r²SCAN+U", "program": "dft", "energy_above_hull_meV_per_atom": 0, "magnetic_order": "antiferromagnetic"}, "notes_on_the_results": {"notes": ["They are fitted to E = −Σ J e·e over pairs of unit vectors, so a positive J favours parallel spins. There are 5 couplings, out to 8.5 Å, which take in those of longer bonds. The fit misses the energies by 0.04 meV per spin, where those energies span 3.4 meV per spin. So large a misfit could hide weak couplings that matter, so the results are rough.", "All of one atom's couplings add up to: Mo +2.61 meV. In such a sum each counts as positive where it favours this order. In the model, parallel spins lie 3.4 meV per spin above this order, with the structure held.", "In the model this order is stable against every small turn, so no spiral, canting or other order lies lower.", "The remaining notes are on the crystal's structure and ground state.", "The crystal's relaxation began in space group Fm-3m with 10 atoms in the primitive cell, and didn't keep that symmetry."]}, "run_times": {"this_property": ["r²SCAN+U single point, 14 runs (spin-polarised): from 21 s (20 atoms, 64 k-points) to 2.8 min (40 atoms, 36 k-points) on 16 vCPUs (Intel Xeon), summing to 21 min.", "UppASD, classical Heisenberg Monte Carlo temperature scan with the model's ground state and spin waves (2 spins and 16 couplings per cell, supercells of some thousands of spins): 23 s on 16 vCPUs (AMD EPYC).", "Together these used 5.7 vCPU-hours."]}}